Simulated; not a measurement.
{"formula": "AgPbSbS3", "space_group": "P2_1/c", "property": "electric field gradients and quadrupole couplings", "method": {"name": "r²SCAN", "program": "dft", "known_error": "In our tests on 74 crystals, 83 quadrupole couplings of various elements lay typically 10% from the measured ones, and within 25% four times in five, though small ones can be far off."}, "notes": ["The gradients are for atoms at rest. Vzz is the tensor's principal value of largest size. A coupling is the size of eQVzz/h, for the isotope's tabulated quadrupole moment Q (Stone, IAEA, INDC(NDS)-0833, 2021). A site's number counts its element's sites in the structure's order.", "Spin–orbit coupling is left out, which can move the gradients at and beside Pb and Sb. In our tests it moved some heavy elements' by next to nothing, and Bi's in Bi₂Se₃ by over half.", "We haven't compared a gradient at Pb with measurement, so the known error doesn't cover it.", "The remaining notes are on the crystal's structure and ground state.", "r²SCAN puts Cu's and Ag's filled d levels too high, so such a compound's gap is typically 0.6 to 1.1 eV too narrow, and can close.", "With spin–orbit coupling a gap in r²SCAN is usually too narrow, so it needn't be nearer the real one than the gap without."], "caution": "Some of these results are doubtful; see the notes after them.", "structure": {"cell": {"a": 5.806, "b": 12.06, "c": 8.325, "beta": 92.16}, "sites": [["Ag", "4e", 0.2322, 0.078, 0.1308], ["Pb", "4e", 0.2609, 0.0817, 0.6483], ["Sb", "4e", 0.2639, 0.7477, 0.1089], ["S", "4e", 0.2294, 0.5934, 0.9049], ["S", "4e", 0.2443, 0.5879, 0.4337], ["S", "4e", 0.3022, 0.2186, 0.3631]], "relaxed_in": "r²SCAN", "starting_structure": "a calculated one from the Materials Project"}, "values": {"sites": {"Ag": {"Vzz_1e21_V_per_m2": 11.0, "asymmetry": 0.96}, "Pb": {"Vzz_1e21_V_per_m2": -6.09, "asymmetry": 0.59}, "Sb": {"Vzz_1e21_V_per_m2": -16.5, "asymmetry": 0.41, "Vzz_axis": "at 51° to its shortest bond (to S)", "isotope": "121Sb", "quadrupole_coupling_size_MHz": 217, "highest_NQR_line_MHz": 63.1}, "S1": {"Vzz_1e21_V_per_m2": 6.43, "asymmetry": 0.29, "isotope": "33S", "quadrupole_coupling_size_MHz": 10.8, "highest_NQR_line_MHz": 5.47}, "S2": {"Vzz_1e21_V_per_m2": 10.4, "asymmetry": 0.23, "isotope": "33S", "quadrupole_coupling_size_MHz": 17.4, "highest_NQR_line_MHz": 8.77}, "S3": {"Vzz_1e21_V_per_m2": 8.4, "asymmetry": 0.49, "isotope": "33S", "quadrupole_coupling_size_MHz": 14.1, "highest_NQR_line_MHz": 7.32}}}, "ground_state": {"method": "r²SCAN", "program": "dft", "energy_above_hull_meV_per_atom": 48, "magnetic_order": "none"}, "notes_on_the_results": {"notes": ["By Löwdin's projections, Sb's p orbital along the axis of Vzz holds 0.93 electrons, and the two across it 0.75 each on average. These counts move charge from anions to cations, so they compare only between sites with like neighbours, and to about 0.03 electron. In our tests an imbalance of under 0.2 electron followed the gradient poorly.", "Where the asymmetry is near 1, Vzz's sign and axis say little.", "The remaining notes are on the crystal's structure and ground state.", "Another structure of this formula, a measured one (COD 9011427) in space group P2_1/c too but with its atoms arranged differently, lies 41 meV per atom below the crystal.", "The ground state's band edges weren't searched for again with spin–orbit coupling, so its gap with that may be too wide."]}, "run_times": {"this_property": ["r²SCAN single point with electric field gradients (24 atoms, 84 k-points): 19 s on 16 vCPUs (AMD EPYC).", "r²SCAN single point (24 atoms, 84 k-points): 22 s on 16 vCPUs (AMD EPYC).", "Together these used 11 vCPU-minutes."]}}